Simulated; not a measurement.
{"formula": "Sr8PdPtAu2", "space_group": "P2/m", "property": "orbital make-up of the electronic states", "method": {"name": "r²SCAN, with Löwdin's projections of the states", "program": "our DFT code", "known_error": "In our tests on 61 crystals, our DFT code and VASP agreed within 0.05 eV on a centre and 1 point on a share nine times in ten, but another choice of orbitals often changes a share by 10 to 60% of itself, and typically moves a centre by 0.1 eV, or by 0.3 for an early metal's d and 0.7 for a metal's p."}, "notes": ["Our DFT code projects the states on free atoms' orbitals, made orthogonal by Löwdin's method, and our own script averages over energy, so counts and shares are approximate.", "A shell's centre is the mean energy of the middle 80% of its filled states, over all its element's atoms, and its marks are the means around their 10% and 90% points. Its count includes its share of the bonds, so a formally empty shell has one too.", "Energies are from the Fermi level, and states are counted down to −12 eV. A shell may have gaps between its marks, so its centre is a mean and needn't be a level. Weight in a distant band can pull a mark far out, and the centre too.", "Densities of states are of both spins, and are converged to about 5%, except beside narrow peaks and in dips. Those at the Fermi level are averaged over about 0.1 eV, so beside a steep edge they take in its tail.", "The rest of the states lies in shells that aren't named, such as most elements' outer s, or in no orbital, as between the atoms. Most metals' empty p shells aren't projected on, so their neighbours' counts and shares take in part of that weight.", "The empty d shell of Sr is projected on for the shares, and not for the counts.", "The d shell of Sr is wide enough to take in part of the neighbours' states, so its weight at the Fermi level can be too high.", "These states are calculated without spin–orbit coupling, which would split Au 5d and Pt 5d."], "structure": {"cell": {"a": 7.204, "b": 9.005, "c": 7.395, "beta": 90.03}, "sites": [["Sr", "2m", 0.2644, 0, 0.6804], ["Sr", "2n", 0.2621, 0.5, 0.6835], ["Sr", "4o", 0.223, 0.2525, 0.171], ["Pd", "1a", 0, 0, 0], ["Pt", "1b", 0, 0.5, 0], ["Au", "2l", 0.5, 0.2511, 0.5]], "relaxed_in": "r²SCAN", "starting_structure": "a calculated one from the Alexandria database"}, "values": {"filled_shells": {"Pd 4d": {"electrons_per_atom": 9.8, "centre_eV": -2.8, "lower_mark_eV": -2.9, "upper_mark_eV": -2.7}, "Pt 5d": {"electrons_per_atom": 9.6, "centre_eV": -2.92, "lower_mark_eV": -3.0, "upper_mark_eV": -2.8}, "Au 5d": {"electrons_per_atom": 9.9, "centre_eV": -4.83, "lower_mark_eV": -4.9, "upper_mark_eV": -4.7}}, "states_at_the_fermi_level_per_eV_per_atom": 0.48, "mean_states_per_eV_per_atom_in_ranges_from_the_fermi_level": {"−1.5 to 0 eV": 0.53, "−0.3 to 0 eV": 0.53, "0 to 0.3 eV": 0.46, "0 to 1.5 eV": 0.91}, "shares_at_the_fermi_level_percent": {"Sr 4d": 59, "Pt 5d": 1, "Pd 4d": 1, "Au 5d": 1, "the rest": 39}, "states_at_the_fermi_level_per_eV_per_atom_of_its_element": {"Sr 4d": 0.43, "Pd 4d": 0.037, "Pt 5d": 0.045, "Au 5d": 0.017}}, "ground_state": {"method": "r²SCAN", "program": "our DFT code", "energy_above_hull_meV_per_atom": 9, "magnetic_order": "none"}, "notes_on_the_results": {"notes": ["Within 1.5 eV of the Fermi level the density of states, per eV and atom and averaged over about 0.1 eV, is highest (1.39) at the upper end of that range. Within 1.5 eV of the Fermi level it is lowest (0.18) at the lower end of that range."]}, "run_times": {"this_property": ["Our DFT code, r²SCAN single point with density of states, 2 runs (12 atoms, 100 k-points, 648-point k-mesh for the density of states): 71 to 78 s each on 16 vCPUs (AMD EPYC).", "Of these, the runs added for the analysis of the shells (methods run: r²SCAN) used 21 vCPU-minutes.", "Of these, the runs added for the analysis of the Fermi level (methods run: r²SCAN) used 19 vCPU-minutes.", "A calculation may also rest on runs that weren't added for it."]}}